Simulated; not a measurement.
{"formula": "Mn4Se3S2", "space_group": "C2/m", "property": "altermagnetism and spin splitting", "method": {"name": "r²SCAN", "program": "dft", "known_error": "Its classing of a given order agreed with a second analysis for all 137 antiferromagnets in our tests, so it is as sure as the calculated order and structure."}, "notes": ["The remaining notes are on the crystal's structure and ground state.", "Without a U, r²SCAN can turn an insulating sulfide or selenide with moments into a metal, as r²SCAN did GaV₄S₈ in our tests, though most such metals had no gap in HSE06 either.", "r²SCAN can give a metal moments that are too large, or that the real one lacks, and can choose the wrong order.", "r²SCAN's large moments on Mn made several metals' volumes over 5% too large in our tests."], "structure": {"cell": {"a": 12.383, "b": 3.712, "c": 9.163, "beta": 122.37}, "sites": [["Mn", "4i", 0.2061, 0, 0.324], ["Mn", "4i", 0.4021, 0, 0.1107], ["Se", "2a", 0, 0, 0], ["Se", "4i", 0.1994, 0, 0.7986], ["S", "4i", 0.3923, 0, 0.6144]], "relaxed_in": "r²SCAN", "starting_structure": "a calculated one from the Alexandria database"}, "values": {"is_altermagnet": false, "largest_spin_moment_within_a_sphere_μB": 4.05}, "ground_state": {"method": "r²SCAN", "program": "dft", "energy_above_hull_meV_per_atom": 54, "magnetic_order": "antiferromagnetic"}, "notes_on_the_results": {"notes": ["In the calculated order, spins are opposed in all of the Mn1–Mn1 pairs at 3.36 Å and in all of the Mn1–Mn2 pairs at 3.68 Å. An element's sites are numbered as they come in the structure. The real crystal's pattern can be another.", "It isn't an altermagnet, since a translation takes one spin's atoms to the other's, which makes the two spins' bands the same at every k-point. None of the orders that were searched is one."]}}